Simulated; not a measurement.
{"formula": "Sr2MgBiSb", "space_group": "Cmc2_1", "property": "point defect", "of": {"defect": "Mg vacancy"}, "method": {"name": "DD-RSH-CAM supercell at one k-point, with the atoms held where r²SCAN+rVV10 left them after a search in PBEsol, and corrected for its size", "program": "VASP 6.6.1, with our DFT code for the band gap and the permittivities, and pydefect 0.10.1 for the correction"}, "notes": ["Charges from +4 to −2 were calculated, in a supercell of 50 atoms whose images lie 12.2 Å apart. There, at one mean-value k-point, away from Γ, VASP relaxed 27 defect structures with PBEsol, and then, with r²SCAN+rVV10, the best at each charge that the defect held. A relaxation stops, often at its first step in the second functional, once it is predicted to gain under 4 meV more in the first or 8 meV in the second, and that gain is counted. One that runs out of steps may have up to 50 meV left. The size correction (after Kumagai and Oba) uses a static permittivity of 14.9 to 15.8 by axis.", "At a charge of 0 or above, the vacancy's holes can bond the anions around it in many ways. So further starting structures brought those anions together, or moved one towards the empty site. The most promising new structures, if any, were also relaxed in r²SCAN+rVV10, and count where it finds them clearly lower. A still lower one isn't ruled out.", "The remaining notes are on the crystal's structure and ground state.", "Without spin–orbit coupling, the gap in r²SCAN+rVV10 of a compound of Pb, Bi or Po can be far wider than the real one, as it is in PbTe and Bi₂Te₃.", "With spin–orbit coupling a gap in r²SCAN+rVV10 is usually too narrow, so it needn't be nearer the real one than the gap without."], "caution": "Some of these results are doubtful; see the notes after them.", "structure": {"cell": {"a": 4.822, "b": 18.128, "c": 7.845}, "sites": [["Sr", "4a", 0, 0.0262, 0], ["Sr", "4a", 0, 0.1993, 0.3149], ["Mg", "4a", 0, 0.4051, 0.1557], ["Bi", "4a", 0, 0.173, 0.7501], ["Sb", "4a", 0, 0.4371, 0.7875]], "relaxed_in": "r²SCAN+rVV10", "starting_structure": "a calculated one from the Open Quantum Materials Database"}, "values": {"host_band_gap_eV": 1.25, "further_charges_may_be_stable": true}, "ground_state": {"method": "r²SCAN+rVV10", "program": "our DFT code", "energy_above_hull_meV_per_atom": 0, "magnetic_order": "none"}, "notes_on_the_results": {"notes": ["VASP then ran DD-RSH-CAM on two of the defect's structures and on the perfect cell, with the atoms held. Those are the states that were stable in r²SCAN or might become so, and the hybrid hasn't tested any other charge. The valence-band top is the perfect cell's highest level, moved by r²SCAN's step from its k-point to the true top, and the gap of 1.2 eV is DD-RSH-CAM's by our DFT code. These values leave out spin–orbit coupling, which narrows the ground state's gap by 0.34 eV. DD-RSH-CAM's share of exact exchange falls from 100% at short range to 11% at long range, which is the inverse of the crystal's electronic permittivity, and is half way between at 0.4 Å.", "As the Fermi level rises through the gap, the defect's charge goes from 0 to −1, then −2. (0/−1) isn't settled: at a charge of 0, a further hole may well be held like the one before it, but this method can't show by how much. (−1/−2) lies 0.20 eV above the valence-band top and 1.05 eV below the conduction-band bottom. It isn't known whether the defect can turn positive.", "Counting from the valence-band top, the study from r²SCAN+rVV10's energies, in HSE06's gap of 1.2 eV, has (0/−1) not settled; (−1/−2) at 0.16 eV. That puts (−1/−2) 1.02 eV below HSE06's conduction-band bottom. That study's energy at a charge of −1 isn't plain r²SCAN's, whose self-interaction tends to spread a carrier. The trapped hole's energy is taken from its orbital, as calculated in the same structure without that carrier.", "At a charge of −2, its 2 nearest Bi (at first 2.89 Å away) move about 0.05 Å inwards, its 2 nearest Sb (at first 2.95 to 3.04 Å away) move about 0.2 Å outwards, and its 2 nearest Sr (at first 3.48 Å away) move about 0.3 Å inwards. At a charge of −1, with one unpaired electron and 64% of the atoms' spin on one Bi, its 2 nearest Bi (at first 2.89 Å away) move about 0.05 Å inwards, its 2 nearest Sb (at first 2.95 to 3.04 Å away) move about 0.15 Å outwards, and its 2 nearest Sr (at first 3.48 Å away) move about 0.25 Å inwards.", "At a charge of −1, DD-RSH-CAM leaves a force of 0.7 eV/Å, net of any in the perfect cell, on an atom, so that state might gain up to some tenths of an eV by relaxing."], "on_the_method": {"known_error": "This sort of defect wasn't checked systematically, but donors' levels deeper than 0.1 eV were 0.4 eV from measured ones on average, and anion vacancies' 0.2 eV."}}, "run_times": {"this_property": ["Our DFT code, r²SCAN DFPT permittivity and Born charges with their ground state (10 atoms, 80 k-points, 270-point k-mesh for the density and further k-points of its own for the field's response): 85 s on 16 vCPUs (AMD EPYC).", "Our DFT code, RPA@r²SCAN dielectric matrix at one q-point with its ground state (10 atoms, 3 k-points, 1,431 empty bands, 150 eV screening cutoff): 34 s on 16 vCPUs (AMD EPYC).", "Our DFT code, DD-RSH-CAM single point (10 atoms, 48 k-points): 88 s on 16 vCPUs (AMD EPYC).", "Our DFT code, DD-RSH-CAM's screened stand-in single point with band energies (10 atoms, 48 k-points, bands at 1 k-point): 94 s on 16 vCPUs (AMD EPYC).", "Our DFT code, r²SCAN single point, 2 runs (10 atoms): 14 s (36 k-points) and 28 s (144 k-points) on 4 vCPUs (AMD EPYC).", "Our DFT code, r²SCAN single point with band energies, 2 runs (10 atoms, 36 k-points): 17 s (bands at 17 k-points) and 34 s (bands at 62 k-points) on 4 vCPUs (AMD EPYC).", "Our DFT code, HSE06 single point with band energies (10 atoms, 48 k-points, bands at 1 k-point): 2.0 min on 16 vCPUs (AMD EPYC).", "Our DFT code, r²SCAN single point with band energies (10 atoms, 48 k-points, bands at 4 k-points): 8 s on 4 vCPUs (AMD EPYC).", "Our DFT code, r²SCAN DFPT Γ-point phonons, permittivity and Born charges with their ground state (10 atoms, 80 k-points, 270-point k-mesh for the density and further k-points of its own for the field's response): 1.7 min on 16 vCPUs (AMD EPYC).", "pydefect, finite-size charge corrections, 28 runs: 2 to 3 s each on 4 vCPUs, summing to 66 s.", "Its runs, timed or not, include those on the perfect crystal, and the semilocal search for the defect's structures."]}}